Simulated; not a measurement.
{"formula": "MgNiPt2O6", "space_group": "Cmmm", "property": "dielectric response", "method": {"name": "r²SCAN+U (U = 2.4 eV on Ni) perturbation theory, at 0 K", "program": "dft", "known_error": "In our tests against measurements, in r²SCAN without a U, electronic permittivities over 5, in transition metals' compounds, were typically 16% too high (12 crystals), and static ones under 20 in those compounds were 13% off (10, mostly measured at room temperature)."}, "notes": ["The indices and the reflectance, at normal incidence, hold well below the gap and above the vibrations, and the polarisability is by Clausius and Mossotti's relation. A single permittivity is a mean over directions, and the single index and the reflectance follow from the mean electronic permittivity. The principal indices are listed lowest first, and the birefringence is their spread.", "Tensors have x along a and y in the plane of a and b, and a Born tensor is that of the atom at its site's listed position, with a row for each direction of the field. An element's sites are numbered in the structure's order.", "The listed frequencies are harmonic, at Γ and transverse, with each degenerate set given once. Stability away from Γ wasn't calculated.", "The values leave out spin–orbit coupling.", "The remaining notes are on the crystal's structure and ground state.", "In a compound of low-spin Fe, Co or Ni without moments, the gap in r²SCAN+U can be too wide as well as too narrow."], "caution": "Some of these results are doubtful; see the notes after them.", "values": {"static_permittivity": 11.3, "electronic_permittivity": 7.69, "ionic_permittivity": 3.59, "refractive_index": 2.77, "principal_refractive_indices": [2.698, 2.728, 2.892], "birefringence": 0.194, "reflectance_below_the_gap": 0.221, "electronic_polarisability_Å3_per_formula_unit": 17.4, "static_permittivity_tensor": [[11.6, 0, 0], [0, 10.3, 0], [0, 0, 11.9]], "electronic_permittivity_tensor": [[7.44, 0, 0], [0, 7.28, 0], [0, 0, 8.36]], "born_charges_e": [{"site": "Mg", "mean": 2.19, "tensor": [[1.8, 0, 0], [0, 2.85, 0], [0, 0, 1.91]]}, {"site": "Ni", "mean": 1.13, "tensor": [[1.87, 0, 0], [0, 2.41, 0], [0, 0, -0.89]]}, {"site": "Pt", "mean": 2.77, "tensor": [[2.3, 1.43, 0], [0.84, 1.43, 0], [0, 0, 4.58]]}, {"site": "O1", "mean": -1.58, "tensor": [[-2.74, 0, 0], [0, -1.21, 0], [0, 0, -0.78]]}, {"site": "O2", "mean": -1.43, "tensor": [[-0.7, 0.5, 0], [0.62, -1.43, 0], [0, 0, -2.15]]}], "infrared_active_frequencies_cm-1": [133, 175, 187, 210, 250, 275, 296, 339, 446, 459, 520, 569, 624, 649, 700, 745], "permittivity_that_each_adds": [0.86, 0.27, 0.06, 0.51, 0.02, 0.0, 0.16, 0.23, 0.0, 0.16, 0.07, 0.12, 0.5, 0.37, 0.21, 0.04], "other_optical_frequencies_cm-1": [124, 268, 340, 405, 550, 551, 565, 594, 654, 689, 729], "highest_polar_longitudinal_frequency_cm-1": 757}, "structure": {"cell": {"a": 6.905, "b": 9.739, "c": 3.148}, "sites": [["Mg", "2a", 0, 0, 0], ["Ni", "2b", 0.5, 0, 0], ["Pt", "4f", 0.25, 0.25, 0.5], ["O", "4j", 0, 0.1436, 0.5], ["O", "8p", 0.1988, 0.3744, 0]], "relaxed_in": "r²SCAN+U (U = 2.4 eV on Ni)", "starting_structure": "a calculated one, made by putting other elements into a structure from the Materials Project or the Crystallography Open Database and relaxing it with the learned potential PET-OMat"}, "ground_state": {"method": "r²SCAN+U", "program": "dft", "energy_above_hull_meV_per_atom": 16, "magnetic_order": "none"}, "notes_on_the_results": {"notes": ["The k-mesh may be coarse for the vibrations. It wasn't refined further, since a small error in their forces would change the static permittivity by under 4%.", "Of the 3.59 that the ions add to the mean permittivity, 0.86 comes from the vibration at 133 cm⁻¹ (kinetic energy 63% Mg and 35% Pt), 0.51 from that at 210 cm⁻¹ (84% Ni) and 0.50 from that at 624 cm⁻¹ (88% O). The polar vibrations' mean frequency, weighted by what each adds and taken over inverse squares, is 213 cm⁻¹.", "The lowest optical vibration's kinetic energy is 90% Pt and 10% O, and the highest one's 87% O.", "The structure's symmetry forbids piezoelectricity."]}, "run_times": {"this_property": ["r²SCAN+U DFPT Γ-point phonons, permittivity and Born charges with their ground state (10 atoms, 144 k-points, further k-points of its own for the field's response): 48 s on 16 vCPUs (AMD EPYC)."]}}